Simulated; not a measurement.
{"subject": "Diffusion of one Au adatom on Cu(100) under 3% of biaxial compression", "series": ["Adatoms on Cu(100) under 3% of biaxial compression, in which the adatom changes", "Au adatoms on Cu(100), under strain, in which the biaxial strain changes"], "substrate": "The cell has Cu₈₀ and one adatom, in 9.77 × 9.77 Å at 90°, and is 22.6 Å high. It was cut from the fcc crystal (a = 3.561 Å in r²SCAN+rVV10), with close-packed rows along x, and its lowest 32 atoms are held. The clean slab was relaxed in each semilocal method, also from one random shake, which found nothing lower by over 0.02 eV. No other reconstruction was tried, whatever the real face does.", "method": {"r²SCAN+rVV10": "Plane-wave PAW in the DFT code, with a cutoff of 450 eV (the middle of a smooth one), 3 × 3 k-points centred on Γ, Gaussian smearing of 0.15 eV extrapolated to zero, and a dipole correction. Sites and saddles were run without spin, unless a test of each found a lower magnetic state. Each site and saddle is converged to 0.03 eV/Å on DFT's own forces, and each saddle's DFT curvature along its path is negative or nearly zero, unless a doubt says otherwise. Forces had an SCF tolerance of 1e-6 eV an atom, which is looser than the default. Each energy had the default, and the program's search for lower electronic states.", "PBEsol": "Converged in the same way at its own lattice constant (+0.1%), with a cutoff of 420 eV. Its points began at r²SCAN+rVV10's, and it had no search of its own for other sites or paths.", "RPBE": "Converged in the same way at its own lattice constant (+3.2%), with a cutoff of 420 eV. Its points began at r²SCAN+rVV10's, and it had no search of its own for other sites or paths.", "search": "The learned potential PET-MAD-S v1.6.0, corrected to this case's 13 r²SCAN+rVV10 points, proposed the structures. From 3 unlike places it found 1 site and traced 1 path between sites, and 2 exchanges with one surface atom, of which DFT followed the lowest if it came within about 0.6 eV of the hops. Every energy here is DFT's, but which sites a saddle joins, and the stability of each point in other directions, rest on that corrected potential.", "left_out": "The energies have no zero-point or thermal part, and no spin–orbit coupling. The cell is neutral, and the surface has no defects but those named."}, "known_errors": ["No measurement on a strained, capped, alloyed or partly covered metal was compared. Against 87 measured barriers on flat faces, mostly of metals, r²SCAN+rVV10's median error is 26% (0.08 eV), more often too high than too low, which misses our mark of 20%. Between cases that share an adatom or a substrate and differ by over 0.1 eV, it has the right order in 169 of 186 pairs, with a mean error of 47% of the mean difference. The measurements have errors too, and those of different laboratories sometimes differ severalfold. On the 67 that all three have, the median errors are 25% in r²SCAN+rVV10, 26% in PBEsol and 19% in RPBE.", "Against 26 measured adsorption energies of metal atoms, nearly all on metals, r²SCAN+rVV10's median error is 26% (0.53 eV; always guessing the measured median gives 15%), and it binds too strongly in 21. That misses our mark of 10%.", "A harder search from other starts, begun on another potential, was made for 24 random cases of this sort. It changed none of 31 barriers by over 0.03 eV, and 2 more had a value in only one of the searches. Rearranged structures are only met by chance, and it met one over 0.1 eV below the usual search's lowest in 1 of those cases. In one its lowest site was 1.6 eV (20%) higher.", "In 15 random cases on flat metals, two more layers with a finer k-mesh and more vacuum changed barriers by a mean of 0.01 eV (2% of their mean size) and at most 0.03 eV, and adsorption energies by a mean of 0.04 eV (1% or less of their mean size) and at most 0.14 eV. In 1 case the larger cell gave no barrier. In one more the two cells' lowest sites were unlike structures, 2.8 eV apart.", "In 11 random cases on flat metals, a wider cell changed barriers by a mean of 0.01 eV (3% of their mean size) and at most 0.07 eV, and adsorption energies by a mean of 0.04 eV (1% of their mean size) and at most 0.11 eV. In one more the two cells' lowest sites were unlike structures, 1.1 eV apart."], "meanings": "An adsorption energy is from the clean slab and the free atom, and is negative where the atom binds. A barrier for hopping is the highest saddle on the lowest route that was found from the adatom's lowest site to a copy of it, less that site's energy. A structure counts as rearranged, and not as a site, if an atom of the slab has left its place, or if the adatom lies over 2 Å below where it would touch the slab from above (by covalent radii). In an exchange the adatom takes a surface atom's place, and that atom becomes the adatom. Its barrier also counts from the lowest site.", "energies_eV": {"barrier for hopping, in the easiest direction": {"r²SCAN+rVV10": 0.542, "PBEsol": 0.553, "RPBE": 0.42}, "barrier for exchange with a surface atom": {"r²SCAN+rVV10": 1.099, "PBEsol": 1.123, "RPBE": 0.948}, "adsorption energy": {"r²SCAN+rVV10": -3.772, "PBEsol": -3.637, "RPBE": -2.697}}, "agreement_between_methods": ["The barrier for hopping spans 0.133 eV among these 3 methods, or 26% of their mean size.", "The adsorption energy spans 1.075 eV among these 3 methods, or 32% of their mean size.", "Of the easiest hop and exchange, the easiest hop is lower in r²SCAN+rVV10, PBEsol and RPBE.", "They agree on the sign of each energy that more than one of them gives."], "rates_per_second": {"about": "At 25, 100, 250 and 400 °C, for crossing one copy of that saddle from the site that its barrier counts from, by transition-state theory with no tunnelling or recrossing. Every method takes r²SCAN+rVV10's prefactors, which treat the adatom alone, on a held slab, as a quantum harmonic oscillator. The prefactors haven't been checked against measurements, and an error of 0.1 eV in a barrier changes a rate 49-fold at 25 °C and 5.6-fold at 400 °C.", "hopping, in the easiest direction": {"prefactor": "1.9e12, 1.9e12, 1.9e12, 1.9e12 (from vibrations of 2.0, 2.0 and 3.4 THz at the site, and 2.0 and 3.6 THz across the saddle)", "r²SCAN+rVV10": "1.3e3, 9.2e4, 1.2e7, 1.7e8", "PBEsol": "8.6e2, 6.5e4, 9.0e6, 1.4e8", "RPBE": "1.5e5, 4.1e6, 1.7e8, 1.4e9", "fastest_over_slowest": "1.8e2, 63, 19, 9.9"}, "exchange with a surface atom": {"prefactor": "1.9e12, 1.9e12, 1.9e12, 1.9e12 (assumed to be that for hopping in the easiest direction, so these rates may be tenfold off or more)", "r²SCAN+rVV10": "5.1e-7, 2.8e-3, 5.0e1, 1.1e4", "PBEsol": "2.0e-7, 1.3e-3, 2.9e1, 7.5e3", "RPBE": "1.8e-4, 3.0e-1, 1.4e3, 1.5e5", "fastest_over_slowest": "9.1e2, 2.3e2, 49, 20"}}, "routes_in_r²SCAN+rVV10": {"barrier for hopping, in the easiest direction": "Routes of this height span the whole plane. On the corrected potential one of them has 1 move, of 2.4 Å, and advances by (0.0, -2.4) Å.", "barrier for exchange with a surface atom": "On the corrected potential the Cu atom that is pushed out ends 3.7 Å from where the adatom was."}, "sites_and_saddles_in_r²SCAN+rVV10": {"lowest site": {"place": "a fourfold hollow", "nearest_neighbours_A": "4 Cu at 2.54", "height_over_the_clean_slab's_outermost_atom_A": 1.87, "most_displaced_atom_of_the_slab": "Cu, by 0.05 Å", "adatom's_Bader_charge_e": -0.38, "adatom's_Hirshfeld_moment_muB": 0.0, "change_in_the_work_function_eV": -0.06, "atoms_around_the_adatom_A": "Au 0.00 0.00 0.00; Cu -1.24 -1.24 -1.83; Cu 1.24 -1.24 -1.83; Cu 1.24 1.24 -1.83; Cu -1.24 1.24 -1.83; Cu 0.00 0.00 -3.70"}, "saddle of the hop": {"energy_over_the_lowest_site_eV": 0.542, "place": "a bridge", "nearest_neighbours_A": "2 Cu at 2.43", "height_over_the_clean_slab's_outermost_atom_A": 2.05, "most_displaced_atom_of_the_slab": "Cu, by 0.06 Å", "adatom's_Bader_charge_e": -0.35, "adatom's_Hirshfeld_moment_muB": 0.0, "change_in_the_work_function_eV": -0.03, "adatom's_rough_share_of_the_motion_along_the_path": 0.93, "atoms_around_the_adatom_A": "Au 0.00 0.00 0.00; Cu -1.27 0.00 -2.08; Cu 1.27 0.00 -2.08; Cu -1.22 2.43 -2.01; Cu -1.22 -2.43 -2.01; Cu 1.22 2.43 -2.01; Cu 1.22 -2.43 -2.01; Cu 0.00 1.22 -3.88; Cu 0.00 -1.22 -3.88"}, "saddle of the exchange": {"energy_over_the_lowest_site_eV": 1.099, "nearest_neighbours_A": "2 Cu at 2.46, 1 Cu at 2.47, 1 Cu at 2.66", "height_over_the_clean_slab's_outermost_atom_A": 1.52, "most_displaced_atom_of_the_slab": "Cu, by 2.00 Å, with its neighbours 2 Cu at 2.33, 1 Cu at 2.44, 1 Au at 2.47 Å", "adatom's_Bader_charge_e": -0.42, "adatom's_Hirshfeld_moment_muB": 0.0, "change_in_the_work_function_eV": 0.04, "adatom's_rough_share_of_the_motion_along_the_path": 0.41, "atoms_around_the_adatom_A": "Au 0.00 0.00 0.00; Cu -0.90 1.71 -1.52; Cu 1.71 -0.90 -1.52; Cu -1.75 -1.75 -0.06; Cu 1.58 1.58 -1.45; Cu 0.39 0.39 -3.29; Cu -3.20 -0.68 -1.54; Cu -0.68 -3.20 -1.54; Cu 0.49 -2.03 -3.35; Cu -2.03 0.49 -3.35; Cu -3.32 1.74 -1.53; Cu 1.74 -3.32 -1.53"}, "end of the exchange": {"nearest_neighbours_A": "2 Cu at 2.51, 1 Cu at 2.52, 2 Cu at 2.57, 1 Cu at 2.66, 1 Cu at 2.72, 1 Cu at 2.73, 1 Cu at 2.83", "height_over_the_clean_slab's_outermost_atom_A": 0.32, "most_displaced_atom_of_the_slab": "Cu, by 2.62 Å, with its neighbours 1 Cu at 2.36, 2 Cu at 2.42, 1 Au at 2.52 Å", "place": "in the place of the atom that it pushed out", "adatom's_Bader_charge_e": -0.5, "adatom's_Hirshfeld_moment_muB": 0.0, "change_in_the_work_function_eV": -0.18, "atoms_around_the_adatom_A": "Au 0.00 0.00 0.00; Cu 2.49 -0.10 -0.30; Cu -0.11 2.49 -0.30; Cu -1.46 -1.46 1.44; Cu -0.13 -2.55 -0.27; Cu -2.55 -0.12 -0.27; Cu 1.14 1.15 -2.11; Cu 1.13 -1.29 -2.11; Cu -1.30 1.13 -2.11; Cu -1.31 -1.31 -2.14; Cu 2.34 2.35 -0.31; Cu 2.32 -2.54 -0.32; Cu -2.55 2.33 -0.32; Cu -2.60 -2.59 -0.30; Cu -0.08 -0.08 -3.98"}}, "clean_surface": {"work_function_eV": {"r²SCAN+rVV10": 4.7, "PBEsol": 4.73, "RPBE": 4.38}, "top_layer's_d_band_centre_from_the_Fermi_level_eV": {"r²SCAN+rVV10": {"Cu": -2.59}}}, "free_atom": {"moment_muB": {"r²SCAN+rVV10": 1.0, "PBEsol": 1.0, "RPBE": 1.0}}, "run_times": ["r²SCAN+rVV10 relaxation of a bulk metal in the DFT code (1 atoms): 8 s on 8 vCPUs (AMD EPYC).", "r²SCAN+rVV10 relaxation of a clean slab (80 atoms): 342 s on 16 vCPUs (AMD EPYC).", "search for sites and paths on the learned potential PET-MAD-S v1.6.0 (81 atoms): 235 s on 8 vCPUs (AMD EPYC).", "r²SCAN+rVV10 single points that steer the search in the DFT code, 2 runs (81 atoms): 11 to 17 s each on one H100.", "search for sites and paths on the learned potential PET-MAD-S v1.6.0, corrected to the DFT points so far, 2 runs (81 atoms): 133 to 235 s each on 8 vCPUs (AMD EPYC, Intel Xeon).", "r²SCAN+rVV10 points that settle a minimum, and its search for lower states, in the DFT code, 2 runs (81 atoms): 41 to 43 s each on one H100.", "r²SCAN+rVV10 points that settle a saddle, and its search for lower states, in the DFT code, 2 runs (81 atoms): 44 to 45 s each on one H100.", "r²SCAN+rVV10 single point of a clean slab, with the search for lower states, in the DFT code (80 atoms): 438 s on 16 vCPUs (AMD EPYC).", "r²SCAN+rVV10 states of a free atom in the DFT code (1 atoms): 21 s on 8 vCPUs (AMD EPYC).", "r²SCAN+rVV10 single points for the adatom's vibrations in the DFT code, 2 runs (81 atoms): 22 to 23 s each on one H100.", "PBEsol relaxation of a bulk metal in the DFT code (1 atoms): 7 s on 8 vCPUs (AMD EPYC).", "PBEsol relaxation of a clean slab, 2 runs (80 atoms): 25 to 311 s each on 16 vCPUs (AMD EPYC).", "PBEsol single point of a clean slab, with the search for lower states, in the DFT code (80 atoms): 374 s on 16 vCPUs (AMD EPYC).", "PBEsol states of a free atom in the DFT code (1 atoms): 10 s on 8 vCPUs (AMD EPYC).", "PBEsol points that settle a minimum, and its search for lower states, in the DFT code (81 atoms): 30 s on one H100.", "PBEsol points that settle a saddle, and its search for lower states, in the DFT code, 2 runs (81 atoms): 32 to 44 s each on one H100.", "RPBE relaxation of a bulk metal in the DFT code (1 atoms): 6 s on 8 vCPUs (AMD EPYC).", "RPBE relaxation of a clean slab, 2 runs (80 atoms): 24 to 335 s each on 16 vCPUs (AMD EPYC).", "RPBE single point of a clean slab, with the search for lower states, in the DFT code (80 atoms): 317 s on 16 vCPUs (AMD EPYC).", "RPBE states of a free atom in the DFT code (1 atoms): 9 s on 8 vCPUs (AMD EPYC).", "RPBE points that settle a minimum, and its search for lower states, in the DFT code (81 atoms): 31 s on one H100.", "RPBE points that settle a saddle, and its search for lower states, in the DFT code, 2 runs (81 atoms): 31 to 35 s each on one H100."]}